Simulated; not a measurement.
{"formula": "Co", "space_group": "P6_3/mmc", "property": "sound speeds, the Debye temperature, and rough estimates of the thermal conductivity", "method": {"name": "Christoffel's equation for sound, starting from the crystal as relaxed in PBEsol", "program": "dft", "run_in": "PBEsol", "by_quantity": ["Debye temperature, longitudinal speed of sound, transverse speed of sound: PBEsol, from the elastic constants"], "in_general": "The elastic constants, from strained cells in the ground state's own method, give the speeds and the Debye temperature. Cahill's model gives the conductivity of a glass, and Slack's formula a rough one for the crystal, with no scattering calculated and the anharmonicity guessed from Poisson's ratio. In our test on 51 measured crystals, with r²SCAN's elastic constants, Slack's was typically off by a factor of 2.6, either way. The ground state's own program gives the stresses. Our own scripts fit the elastic constants to them, and apply the published formulas."}, "values": {"longitudinal_sound_speed_of_a_polycrystal_in_km/s": 6.59, "shear_sound_speed_of_a_polycrystal_in_km/s": 3.6, "Debye_mean_of_the_sound_speeds_in_km/s": 4.0, "highest_sound_speed_in_any_direction_in_km/s": 7.06, "lowest_sound_speed_in_any_direction_in_km/s": 3.44, "acoustic_impedance_of_a_polycrystal_in_MRayl": 62.1, "Debye_temperature_from_the_elastic_constants_in_K": 546, "least_lattice_thermal_conductivity_at_300_K_by_Cahill's_model_in_W/(m_K)": 1.31, "lattice_thermal_conductivity_at_300_K_by_Slack's_formula_in_W/(m_K)": null}, "structure": {"cell": {"a": 2.457, "c": 3.968}, "sites": [["Co", "2c", "1/3", "2/3", 0.25]], "relaxed_in": "PBEsol", "starting_structure": "a measured one from the Crystallography Open Database"}, "notes_on_the_results": {"notes": ["Sound, from the elastic constants by the DFT code's PBEsol: in a polycrystal 6.59 km/s lengthwise and 3.60 in shear, from a bulk modulus of 247 GPa, a shear modulus of 122 GPa and a density of 9.43 g/cm³. Its acoustic impedance is 62.1 MRayl.", "The three waves' speeds in km/s are 6.66, 3.45 and 3.44 along a; 7.06, 3.44 and 3.44 along c. Over all directions they range from 3.44 to 7.06.", "Debye temperature: 546 K, from a mean speed of 4.00 km/s, which is over the single crystal's directions and weights the slowest waves most.", "Cahill's model gives 1.31 W/(m K) at 300 K for the conductivity that its lattice would have as a glass, which is roughly the least that it could have.", "In PBEsol it is a metal, whose electrons carry and scatter heat, so Slack's estimate is left out."]}, "run_times": {"this_calculation": ["PBEsol relaxation in a fixed cell for the elastic constants, 5 runs (2 atoms, 22,869 k-points, spin-polarised): from 6 s (1 step) to 2.3 min (4 steps) on 16 vCPUs, summing to 4.2 min."]}}